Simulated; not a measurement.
{"formula": "CrP4", "space_group": "C2/c", "property": "formation and cohesive energy", "units": {"formation energy": "eV per atom", "cohesive energy": "eV per atom"}, "notes": ["These energies are for 0 K, without zero-point motion, and without spin–orbit coupling unless their method names it.", "The starting structure is a calculated one from the Materials Project, with 10 atoms in the primitive cell.", "Each ground state has the lowest of a few collinear magnetic orders, which needn't be the real crystal's.", "A method without structure_from relaxed the crystal itself. Its time sums all of its runs on this crystal, with any search of magnetic orders. A method with structure_from starts from that ground state, whose runs its time leaves out, and so does one with relaxed_again_from, which then relaxes the crystal by its own method. Runs on elements and free atoms, which many crystals share, are mostly left out too. Machines differ, so like runs' times can differ severalfold. K-points are counted before symmetry."], "calculated": {"the local density approximation": [{"method": "LDA", "program": "our DFT code", "notes": ["Its PAW files were made for PBE, and in tests two programs' LDA formation energies typically differed by 0.01 eV per atom, and by 0.02 in oxides."], "values": {"formation energy": -0.404}, "magnetic_order": "none", "vCPU_hours": 1.0, "longest_run": "Our DFT code, LDA single point with band energies (10 atoms, 360 k-points, bands at 452 k-points): 42 s on 16 vCPUs (Intel Xeon)"}], "GGAs": [{"method": "AM05", "program": "VASP 6.6.1", "values": {"formation energy": -0.379}, "magnetic_order": "none"}, {"method": "BLYP", "program": "our DFT code", "values": {"formation energy": -0.186}, "magnetic_order": "antiferromagnetic", "vCPU_hours": 2.0, "longest_run": "Our DFT code, BLYP single point with band energies (10 atoms, 600 k-points, bands at 414 k-points, spin-polarised): 35 s on 16 vCPUs (Intel Xeon)"}, {"method": "PBE", "program": "our DFT code", "values": {"formation energy": -0.315}, "magnetic_order": "none", "vCPU_hours": 1.2, "longest_run": "Our DFT code, PBE single point with band energies (10 atoms, 320 k-points, bands at 1,524 k-points): 34 s on 16 vCPUs (Intel Xeon)"}, {"method": "PBEsol", "program": "our DFT code", "values": {"formation energy": -0.384}, "magnetic_order": "none", "vCPU_hours": 1.0, "longest_run": "Our DFT code, PBEsol relaxation (10 atoms, 240 k-points, spin-polarised, 8 steps): 29 s on 16 vCPUs (Intel Xeon)"}, {"method": "revPBE", "program": "our DFT code", "values": {"formation energy": -0.263}, "magnetic_order": "antiferromagnetic, undecided", "vCPU_hours": 1.9, "longest_run": "Our DFT code, revPBE relaxation (20 atoms, 126 k-points, spin-polarised, 11 steps): 1.7 min on 16 vCPUs (Intel Xeon)"}, {"method": "RPBE", "program": "our DFT code", "values": {"formation energy": -0.245}, "magnetic_order": "antiferromagnetic, undecided", "vCPU_hours": 1.9, "longest_run": "Our DFT code, RPBE single point with band energies (10 atoms, 640 k-points, bands at 402 k-points, spin-polarised): 62 s on 16 vCPUs (AMD EPYC)"}], "GGAs with dispersion forces": [{"method": "BEEF-vdW", "program": "VASP 6.6.1", "values": {"formation energy": -0.26}, "magnetic_order": "antiferromagnetic, undecided"}, {"method": "optB86b-vdW", "program": "VASP 6.6.1", "values": {"formation energy": -0.327}, "magnetic_order": "none"}, {"method": "optB88-vdW", "program": "VASP 6.6.1", "values": {"formation energy": -0.295}, "magnetic_order": "none"}, {"method": "PBE+D3", "program": "our DFT code", "values": {"formation energy": -0.386}, "magnetic_order": "none", "vCPU_hours": 1.3, "longest_run": "Our DFT code, PBE+D3 relaxation (20 atoms, 126 k-points, spin-polarised, 9 steps): 58 s on 16 vCPUs (Intel Xeon)"}, {"method": "rev-vdW-DF2", "program": "VASP 6.6.1", "values": {"formation energy": -0.328}, "magnetic_order": "none"}, {"method": "revPBE+D3", "program": "our DFT code", "values": {"formation energy": -0.417}, "magnetic_order": "none", "vCPU_hours": 1.0, "longest_run": "Our DFT code, revPBE+D3 relaxation (20 atoms, 126 k-points, spin-polarised, 8 steps): 27 s on 16 vCPUs (Intel Xeon)"}, {"method": "rVV10", "program": "VASP 6.6.1", "values": {"formation energy": -0.243}, "magnetic_order": "antiferromagnetic, undecided"}, {"method": "vdW-DF-cx", "program": "VASP 6.6.1", "values": {"formation energy": -0.35}, "magnetic_order": "none"}, {"method": "vdW-DF2", "program": "VASP 6.6.1", "values": {"formation energy": -0.164}, "magnetic_order": "antiferromagnetic"}, {"method": "vdW-DF3-opt2", "program": "VASP 6.6.1", "values": {"formation energy": -0.334}, "magnetic_order": "none"}], "meta-GGAs": [{"method": "LAK", "program": "VASP 6.6.1", "values": {"formation energy": -0.237}, "magnetic_order": "ferromagnetic"}, {"method": "MS2", "program": "VASP 6.6.1", "values": {"formation energy": -0.311}, "magnetic_order": "antiferromagnetic"}, {"method": "OFR2", "program": "VASP 6.6.1", "notes": ["In our tests this functional took one or more elements, which it isn't run on, to energies that seem too low by over 0.1 eV per atom. A compound could do the same."], "values": {"formation energy": -0.309}, "magnetic_order": "none"}, {"method": "revTPSS", "program": "VASP 6.6.1", "notes": ["In our tests this functional took one or more elements, which it isn't run on, to energies that seem too low by over 0.1 eV per atom. A compound could do the same."], "values": {"formation energy": -0.293}, "magnetic_order": "none"}, {"method": "r²SCAN", "program": "our DFT code", "values": {"formation energy": -0.315, "cohesive energy": 3.72}, "magnetic_order": "antiferromagnetic", "vCPU_hours": 2.8, "longest_run": "Our DFT code, r²SCAN relaxation (20 atoms, 60 k-points, spin-polarised, 7 steps): 41 s on 16 vCPUs (Intel Xeon)"}, {"method": "r²SCAN", "program": "VASP 6.6.1", "values": {"formation energy": -0.312, "cohesive energy": 3.72}, "magnetic_order": "antiferromagnetic, undecided"}, {"method": "r²SCAN+D3", "program": "our DFT code", "values": {"formation energy": -0.349}, "magnetic_order": "antiferromagnetic", "vCPU_hours": 2.4, "longest_run": "Our DFT code, r²SCAN+D3 relaxation (20 atoms, 140 k-points, spin-polarised, 7 steps): 62 s on 16 vCPUs (Intel Xeon)"}, {"method": "r²SCAN+D4", "program": "our DFT code", "values": {"formation energy": -0.358}, "magnetic_order": "antiferromagnetic", "vCPU_hours": 2.5, "longest_run": "Our DFT code, r²SCAN+D4 relaxation (20 atoms, 126 k-points, spin-polarised, 7 steps): 70 s on 16 vCPUs (Intel Xeon)"}, {"method": "r²SCAN+rVV10", "program": "our DFT code", "values": {"formation energy": -0.332, "cohesive energy": 3.92}, "magnetic_order": "antiferromagnetic", "vCPU_hours": 2.7, "longest_run": "Our DFT code, r²SCAN+rVV10 single point (20 atoms, 360 k-points, spin-polarised): 48 s on 16 vCPUs (Intel Xeon)"}, {"method": "SCAN", "program": "VASP 6.6.1", "values": {"formation energy": -0.308}, "magnetic_order": "ferromagnetic, undecided"}], "hybrid functionals": [{"method": "B3LYP", "program": "our DFT code", "values": {"formation energy": -0.219}, "magnetic_order": "antiferromagnetic, undecided", "vCPU_hours": 27, "longest_run": "Our DFT code, B3LYP relaxation (20 atoms, 30 k-points, spin-polarised, 7 steps): 30 min on 16 vCPUs (Intel Xeon)"}, {"method": "HSE06", "program": "our DFT code", "values": {"formation energy": -0.279}, "magnetic_order": "antiferromagnetic", "vCPU_hours": 15, "longest_run": "Our DFT code, HSE06 relaxation (10 atoms, 60 k-points, spin-polarised, 4 steps): 7.9 min on 16 vCPUs (Intel Xeon)"}, {"method": "HSE06+D3", "program": "our DFT code", "values": {"formation energy": -0.35}, "magnetic_order": "antiferromagnetic", "vCPU_hours": 17, "longest_run": "Our DFT code, HSE06+D3 relaxation (10 atoms, 60 k-points, spin-polarised, 6 steps): 8.1 min on 16 vCPUs (AMD EPYC)"}, {"method": "HSEsol", "program": "our DFT code", "values": {"formation energy": -0.327}, "magnetic_order": "antiferromagnetic", "vCPU_hours": 23, "longest_run": "Our DFT code, HSEsol relaxation (20 atoms, 30 k-points, spin-polarised, 5 steps): 18 min on 16 vCPUs (Intel Xeon)"}, {"method": "PBE0", "program": "our DFT code", "values": {"formation energy": -0.28}, "magnetic_order": "antiferromagnetic, undecided", "vCPU_hours": 10, "longest_run": "Our DFT code, PBE0 single point (20 atoms, 30 k-points, spin-polarised): 9.8 min on 16 vCPUs (Intel Xeon)"}, {"method": "r²SCAN0", "program": "our DFT code", "values": {"formation energy": -0.261}, "magnetic_order": "antiferromagnetic, undecided", "vCPU_hours": 24, "longest_run": "Our DFT code, r²SCAN0 relaxation (20 atoms, 30 k-points, spin-polarised, 5 steps): 26 min on 16 vCPUs (Intel Xeon)"}, {"method": "r²SCANh", "program": "our DFT code", "values": {"formation energy": -0.294}, "magnetic_order": "ferromagnetic", "vCPU_hours": 14, "longest_run": "Our DFT code, r²SCANh relaxation (10 atoms, 60 k-points, spin-polarised, 6 steps): 9.4 min on 16 vCPUs (Intel Xeon)"}]}, "without_a_value": [{"methods": ["PBE+U in our DFT code"], "why": "It ran, and gave no value of this that we count."}], "notes_on_the_results": {"notes_on_several_methods": [{"methods": ["LDA", "AM05", "PBEsol"], "note": "Its formation energy is from bcc Cr (space group Im-3m) and black P (space group Cmce; measured enthalpies usually start from red P or else from white P, which lies higher)."}, {"methods": ["BLYP", "PBE", "revPBE", "RPBE", "BEEF-vdW", "optB86b-vdW", "optB88-vdW", "PBE+D3", "rev-vdW-DF2", "revPBE+D3", "rVV10", "vdW-DF-cx", "vdW-DF2", "vdW-DF3-opt2", "LAK", "MS2", "OFR2", "revTPSS", "r²SCAN", "r²SCAN+D3", "r²SCAN+D4", "r²SCAN+rVV10", "SCAN", "B3LYP", "HSE06", "HSE06+D3", "HSEsol", "PBE0", "r²SCAN0", "r²SCANh"], "note": "Its formation energy is from antiferromagnetic bcc Cr (space group Im-3m) and black P (space group Cmce; measured enthalpies usually start from red P or else from white P, which lies higher)."}]}}